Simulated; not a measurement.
{"formula": "W8Ru", "space_group": "I4/mmm", "property": "plasma frequency and Fermi velocity", "method": {"name": "r²SCAN", "program": "The DFT code and BoltzTraP2 26.3.1", "known_error": "In our tests on 28 metals, its plasma frequencies missed the measured ones by 13% in the median and were mostly too high, most of all in the magnets Fe and FeSn, at 1.7 and 2.6 times the measured."}, "notes": ["BoltzTraP2 interpolated the bands from 2418 irreducible k-points. The sums over the Fermi surface are at 300 K, without spin–orbit coupling. The plasma frequency is Drude's, unscreened. All electrons are taken to have one mean free path λ, which isn't calculated. Correlations that make electrons heavier are left out."], "values": {"plasma_frequency_eV": 5.59, "rms_fermi_velocity_1e5_m_per_s": 5.2, "resistivity_times_mean_free_path_1e-16_ohm_m2": 8.83, "lowest_plasma_frequency_eV": 5.31, "highest_plasma_frequency_eV": 6.13, "resistivity_times_mean_free_path_along_best_axis_1e-16_ohm_m2": 7.35, "resistivity_times_mean_free_path_along_worst_axis_1e-16_ohm_m2": 9.82}, "structure": {"cell": {"a": 9.463, "c": 3.157}, "sites": [["W", "8h", 0.3319, 0.3319, 0], ["W", "8i", 0.3315, 0, 0], ["Ru", "2a", 0, 0, 0]], "relaxed_in": "r²SCAN", "starting_structure": "a calculated one from the Alexandria database"}, "ground_state": {"method": "r²SCAN", "program": "dft", "energy_above_hull_meV_per_atom": 102, "magnetic_order": "none"}, "notes_on_the_results": {"notes": ["The plasma frequency is 5.31 eV in the ab plane and 6.13 along c, with a root mean square of 5.59. On their own k-mesh, these sums have 0.70 states per eV and atom at the Fermi level.", "The resistivity times λ is 9.82 × 10⁻¹⁶ Ω m² in the ab plane and 7.35 along c, with a harmonic mean of 8.83."]}, "run_times": {"this_property": ["r²SCAN single point with band energies (9 atoms, 375 k-points, bands at 78 k-points): 16 s on 4 vCPUs (Intel Xeon).", "r²SCAN single point with band energies, 10 runs (9 atoms, 375 k-points): from 7 s (bands at 159 k-points) to 15 s (bands at 806 k-points) on 16 vCPUs (Intel Xeon), summing to 2.1 min.", "BoltzTraP2, band interpolation and Boltzmann transport, 5 runs (9 atoms): from 7 s (14 bands, 78 irreducible k-points) to 46 s (14 bands, 2,418 irreducible k-points) on 4 vCPUs (AMD EPYC), summing to 83 s.", "Together these used 40 vCPU-minutes."]}}